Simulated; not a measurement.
{"formula": "MnRhVO6", "space_group": "P-31c", "property": "Bader charges", "method": {"name": "r²SCAN+U (U = 1.7 eV on Mn and 1 eV on V), with Bader's analysis of the density", "program": "our DFT code", "known_error": "In our tests on over 100 crystals, our DFT code's and VASP's mean charges of an element differed by 0.01 e in the median, and by about 0.3 e at most, in perchlorates, where our DFT code's match a calculation with all the electrons."}, "notes": ["A Bader charge is not an oxidation state: in a salt it's usually smaller, and in an alloy it also counts how the atoms share the space.", "Our own script averages the atoms' charges, and gives any maximum of the density on a bond between two like atoms of a non-metal or metalloid to those atoms.", "The remaining notes are on the crystal's structure and ground state.", "In our tests on oxides, the gap in r²SCAN with a U missed measured ones by 0.5 eV on average, and was about as often too wide as too narrow.", "r²SCAN+U can choose the wrong magnetic order, or give one to a crystal that really has none."], "values": {"mean_charges_e": {"Mn": 2.05, "Rh": 1.51, "V": 2.32, "O": -0.98}, "mean_basin_volumes_Å3": {"Mn": 6.7, "Rh": 10.8, "V": 6.1, "O": 10.3}}, "structure": {"cell": {"a": 4.768, "c": 8.678}, "sites": [["Mn", "2b", 0, 0, 0], ["Rh", "2c", "1/3", "2/3", 0.25], ["V", "2d", "2/3", "1/3", 0.25], ["O", "12i", 0.0207, 0.3384, 0.6242]], "relaxed_in": "r²SCAN+U (U = 1.7 eV on Mn and 1 eV on V)", "starting_structure": "a calculated one from the Alexandria database"}, "ground_state": {"method": "r²SCAN+U", "program": "our DFT code", "energy_above_hull_meV_per_atom": 86, "magnetic_order": "antiferromagnetic"}, "run_times": {"this_property": ["Our DFT code, r²SCAN+U single point with Bader charges (36 atoms, 160 k-points, spin-polarised): 2.3 min on 16 vCPUs (AMD EPYC)."]}}